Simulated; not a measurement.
{"formula": "BaSr2Ag9", "space_group": "R-3m", "property": "Bader charges", "method": {"name": "r²SCAN, with Bader's analysis of the density", "program": "our DFT code", "known_error": "In our tests on over 100 crystals, our DFT code's and VASP's mean charges of an element differed by 0.01 e in the median, and by about 0.3 e at most, in perchlorates, where our DFT code's match a calculation with all the electrons."}, "notes": ["Sites are numbered by element in the order of the structure's list, and are given only where an element's atoms differ by 0.05 e or more.", "A Bader charge is not an oxidation state: in a salt it's usually smaller, and in an alloy it also counts how the atoms share the space.", "Our own script averages the atoms' charges, and gives any maximum of the density on a bond between two like atoms of a non-metal or metalloid to those atoms.", "Electrons between the atoms, as in an electride, count as an atom's unless the density has a maximum there."], "values": {"mean_charges_e": {"Ba": 1.27, "Sr": 1.32, "Ag": -0.43}, "charges_of_unlike_sites_e": {"Ag1": -0.62, "Ag2": -0.28, "Ag3": -0.45}, "mean_basin_volumes_Å3": {"Ba": 27.1, "Sr": 20.4, "Ag": 23.5}}, "structure": {"cell": {"a": 5.875, "c": 28.072}, "sites": [["Ba", "3a", 0, 0, 0], ["Sr", "6c", 0, 0, 0.1428], ["Ag", "3b", 0, 0, 0.5], ["Ag", "6c", 0, 0, 0.3324], ["Ag", "18h", 0.167, 0.833, 0.2504]], "relaxed_in": "r²SCAN", "starting_structure": "a calculated one from the Alexandria database"}, "ground_state": {"method": "r²SCAN", "program": "our DFT code", "energy_above_hull_meV_per_atom": 38, "magnetic_order": "none"}, "run_times": {"this_property": ["Our DFT code, r²SCAN single point with Bader charges (12 atoms, 338 k-points): 35 s on 4 vCPUs (AMD EPYC)."]}}